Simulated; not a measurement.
{"material": "Cr(110) on TeO₂(101) (paratellurite structure)", "family": "metal films on ceramics with which they would react", "design": {"metal": "Cr(110)", "substrate": "TeO2(101)"}, "interface": "Cr(110) on TeO₂(101) (paratellurite structure)", "metal_structure": "bcc", "model": "A clean film on a clean face, at 0 K. It is strained to a common cell with at least six of its atoms to a layer, and never to a smaller one or a multiple of that, even where the two lattices match, so it usually meets the face at many different sites. The work of adhesion is the work to part them, or twice the metal's surface energy if that is less. The contact angle follows from it by the Young–Dupré equation.", "method": "r²SCAN+rVV10 with PAW at 450 eV, in our DFT code. The learned potential PET-MAD searched for the face's reconstruction and the film's placing, and DFT relaxed the lowest that it found, with the ceramic's lower half held and the film's outer layers rigid. There is no dipole correction. Each material's crystal and surface energy, and an insulator's band edges, were calculated once beforehand, and aren't among this design's timed runs.", "check_against_measurements": {"summary": "This method failed its check. On 45 pairs that would react, changes in the work of adhesion were 1.3 J/m² from those of liquid drops, mostly read at second hand, where 0.45 was allowed and predicting none gives 0.94. Under half of the large changes had the right sign. The drops' works were divided by 0.78, for temperature. A real drop lies on the products of its reaction, while this film lies on the unreacted crystal. The angle was not scored, and the height and any barrier are unchecked.", "properties": {}}, "warnings": ["This method makes chromium far too magnetic, with 2.4 to 2.8 μB inside test films and a lattice constant of 2.945 Å in our DFT code, and 2.7 μB and 2.950 Å for the crystal in VASP, against a measured 0.62 μB and 2.884 Å (as quoted by Harris-Lee et al. 2021, arXiv:2103.02532). Held nonmagnetic, in cells of other strains, its surface energy was a quarter higher, and its work to part about 0.1 J/m² higher on three oxides and 1.0 higher on one nitride. So its values needn't be real chromium's.", "The pair was screened for reactions by a potential with no spin, which can miss this metal's."], "caution": "Some of these results are doubtful; see the notes after them.", "work_of_adhesion_J_per_m2": 3.05, "work_to_part_J_per_m2": 3.05, "work_to_part_before_sides_relax_J_per_m2": 10.84, "work_to_part_by_PET_MAD_J_per_m2": 3.46, "given_back_as_sides_relax_J_per_m2": {"film": 0.37, "ceramic": 7.42}, "contact_angle_degrees": 92, "metal_surface_energy_J_per_m2": 3.13, "ceramic_surface_energy_mean_of_both_faces_J_per_m2": 0.53, "first_layer_above_highest_ceramic_atom_angstrom": 0.07, "first_layer_to_nearest_ceramic_atom": {"Cr–Te": {"least_angstrom": 2.64, "mean_angstrom": 3.47, "film_atoms": 14, "film_atoms_near_the_least": 8, "near_means_within_angstrom": 0.35}, "Cr–O": {"least_angstrom": 1.85, "mean_angstrom": 2.06, "film_atoms": 14, "film_atoms_near_the_least": 12, "near_means_within_angstrom": 0.35}}, "in_the_top_angstrom_of_a_cell_of_the_bare_face": "3 O and 2 Te", "area_angstrom2": 86.3, "film_principal_strains": [0.058, -0.0505], "angle_as_laid_between_film_shortest_in_plane_bond_and_face_shortest_repeat_degrees": 32.1, "k_mesh": [3, 3, 1], "electron_barrier_with_HSE06_edges_eV": 2.01, "ceramic_HSE06_gap_on_its_mesh_eV": 4.25, "barrier_range_over_the_middle_atoms_eV": 1.87, "barrier_definition": "The bulk's HSE06 conduction edge, lined up on the electrostatic potential at the slab's middle atoms, less the slab's r²SCAN+rVV10 Fermi level. The range is the span of those atoms' line-ups. That span is between single sites of a thin, relaxed slab, and isn't the mean's error. In 173 test designs the innermost atoms alone moved the mean by at most about 0.25 eV.", "bulk_HSE06_and_r2SCAN_edges_seconds_on_16_CPUs": 32, "crystals": ["TeO₂ is indexed in P41212, with a = 4.788 Å, c = 7.630 Å, as DFT relaxed it. It started from the Crystallography Open Database's entry 1530871, which PET-MAD relaxed first."], "structure_relaxed_by_PET_MAD": {"cell_angstrom": [[-9.008, 0.0, 0.0], [0.0, -9.575, 0.0], [0.0, 0.0, 31.407]], "elements": ["Te", "Te", "O", "O", "O", "O", "O", "O", "Te", "Te", "O", "O", "O", "O", "Te", "Te", "O", "O", "O", "O", "O", "O", "Te", "Te", "Te", "Te", "O", "O", "O", "O", "O", "O", "Te", "Te", "O", "O", "O", "O", "Te", "Te", "O", "O", "O", "O", "O", "O", "Te", "Te", "Te", "Te", "O", "O", "O", "O", "O", "O", "Te", "Te", "O", "O", "O", "O", "Te", "Te", "O", "O", "O", "O", "O", "O", "Te", "Te", "Cr", "Cr", "Cr", "Cr", "Cr", "Cr", "Cr", "Cr", "Cr", "Cr", "Cr", "Cr", "Cr", "Cr", "Cr", "Cr", "Cr", "Cr", "Cr", "Cr", "Cr", "Cr", "Cr", "Cr", "Cr", "Cr", "Cr", "Cr", "Cr", "Cr", "Cr", "Cr", "Cr", "Cr", "Cr", "Cr", "Cr", "Cr", "Cr", "Cr", "Cr", "Cr", "Cr", "Cr", "Cr", "Cr", "Cr", "Cr", "Cr", "Cr", "Cr", "Cr", "Cr", "Cr", "Cr", "Cr"], "positions_angstrom": [[-6.805, -4.748, 5.586], [-6.805, -9.536, 5.586], [-8.862, -0.725, 5.708], [-8.862, -5.512, 5.708], [-5.053, -3.915, 5.5], [-5.053, -8.702, 5.5], [-2.329, -4.086, 5.995], [-2.329, -8.874, 5.995], [-3.59, -2.725, 6.303], [-3.59, -7.512, 6.303], [-7.541, -3.389, 6.652], [-7.541, -8.177, 6.652], [-6.134, -1.076, 7.036], [-6.134, -5.863, 7.036], [-0.887, -0.204, 7.188], [-0.887, -4.992, 7.188], [-2.133, -1.604, 7.422], [-2.133, -6.391, 7.422], [-8.699, -1.649, 8.345], [-8.699, -6.436, 8.345], [-4.24, -3.116, 8.042], [-4.24, -7.904, 8.042], [-6.954, -2.284, 8.329], [-6.954, -7.071, 8.329], [-3.885, -4.686, 9.475], [-3.885, -9.474, 9.475], [-6.538, -0.68, 9.624], [-6.538, -5.468, 9.624], [-2.103, -4.131, 9.65], [-2.103, -8.919, 9.65], [-8.51, -3.682, 10.205], [-8.51, -8.469, 10.205], [-0.969, -2.509, 10.493], [-0.969, -7.296, 10.493], [-4.771, -3.546, 10.691], [-4.771, -8.334, 10.691], [-3.42, -1.172, 11.089], [-3.419, -5.959, 11.09], [-7.166, -0.138, 11.341], [-7.165, -4.928, 11.342], [-8.683, -1.231, 11.666], [-8.681, -6.023, 11.664], [-6.132, -1.76, 12.125], [-6.131, -6.549, 12.122], [-1.612, -3.059, 12.212], [-1.612, -7.846, 12.212], [-4.33, -2.271, 12.343], [-4.329, -7.061, 12.342], [-1.236, -4.78, 13.474], [-1.237, -9.567, 13.477], [-4.05, -0.565, 13.548], [-4.054, -5.356, 13.549], [-8.581, -3.846, 13.816], [-8.582, -8.635, 13.819], [-5.083, -3.196, 15.065], [-5.085, -7.984, 15.07], [-8.235, -2.405, 15.18], [-8.234, -7.189, 15.177], [-2.292, -3.832, 14.828], [-2.291, -8.619, 14.834], [-0.804, -1.286, 15.005], [-0.805, -6.071, 15.006], [-4.033, 0.131, 15.323], [-4.033, -4.656, 15.322], [-6.671, -0.348, 18.794], [-6.668, -5.135, 18.793], [-4.635, -1.509, 19.776], [-4.634, -6.296, 19.776], [-7.94, -2.636, 18.851], [-7.939, -7.424, 18.851], [-2.052, -2.405, 17.956], [-2.052, -7.196, 17.954], [-11.64, -5.67, 20.05], [-7.903, -4.215, 19.879], [-12.821, -3.16, 20.001], [-10.477, -8.589, 20.049], [-6.58, -6.766, 19.897], [-9.208, -11.234, 19.883], [-14.375, -9.386, 20.029], [-14.374, -4.598, 20.029], [-10.477, -3.805, 20.048], [-6.582, -1.979, 19.898], [-12.822, -7.947, 20.0], [-9.209, -6.448, 19.882], [-11.642, -10.456, 20.052], [-7.906, -9.002, 19.88], [-13.651, -6.28, 21.86], [-9.741, -4.999, 21.904], [-14.955, -3.534, 21.915], [-12.367, -9.033, 21.963], [-8.478, -7.677, 21.882], [-11.047, -2.227, 21.917], [-7.213, -10.418, 21.856], [-12.367, -4.246, 21.963], [-8.478, -2.889, 21.882], [-13.652, -11.068, 21.86], [-11.047, -7.016, 21.917], [-7.214, -5.63, 21.855], [-9.741, -9.786, 21.904], [-14.955, -8.321, 21.915], [-11.712, -5.62, 23.825], [-7.852, -4.252, 23.825], [-12.999, -2.884, 23.825], [-10.425, -8.355, 23.825], [-6.565, -6.988, 23.825], [-9.139, -11.091, 23.825], [-14.286, -9.723, 23.825], [-14.286, -4.936, 23.825], [-10.425, -3.568, 23.825], [-6.565, -2.2, 23.825], [-12.999, -7.671, 23.825], [-9.139, -6.304, 23.825], [-11.712, -10.407, 23.825], [-7.852, -9.039, 23.825], [-13.642, -6.304, 25.907], [-9.782, -4.936, 25.907], [-14.929, -3.568, 25.907], [-12.356, -9.039, 25.907], [-8.495, -7.671, 25.907], [-11.069, -2.2, 25.907], [-7.208, -10.407, 25.907], [-12.356, -4.252, 25.907], [-8.495, -2.884, 25.907], [-13.642, -11.091, 25.907], [-11.069, -6.987, 25.907], [-7.208, -5.62, 25.907], [-9.782, -9.723, 25.907], [-14.929, -8.355, 25.907]]}, "structure_relaxed_by_DFT": {"cell_angstrom": [[-9.008, 0.0, 0.0], [0.0, -9.575, 0.0], [0.0, 0.0, 31.407]], "elements": ["Te", "Te", "O", "O", "O", "O", "O", "O", "Te", "Te", "O", "O", "O", "O", "Te", "Te", "O", "O", "O", "O", "O", "O", "Te", "Te", "Te", "Te", "O", "O", "O", "O", "O", "O", "Te", "Te", "O", "O", "O", "O", "Te", "Te", "O", "O", "O", "O", "O", "O", "Te", "Te", "Te", "Te", "O", "O", "O", "O", "O", "O", "Te", "Te", "O", "O", "O", "O", "Te", "Te", "O", "O", "O", "O", "O", "O", "Te", "Te", "Cr", "Cr", "Cr", "Cr", "Cr", "Cr", "Cr", "Cr", "Cr", "Cr", "Cr", "Cr", "Cr", "Cr", "Cr", "Cr", "Cr", "Cr", "Cr", "Cr", "Cr", "Cr", "Cr", "Cr", "Cr", "Cr", "Cr", "Cr", "Cr", "Cr", "Cr", "Cr", "Cr", "Cr", "Cr", "Cr", "Cr", "Cr", "Cr", "Cr", "Cr", "Cr", "Cr", "Cr", "Cr", "Cr", "Cr", "Cr", "Cr", "Cr", "Cr", "Cr", "Cr", "Cr", "Cr", "Cr"], "positions_angstrom": [[-6.805, -4.748, 5.586], [-6.805, -9.536, 5.586], [-8.862, -0.725, 5.708], [-8.862, -5.512, 5.708], [-5.053, -3.915, 5.5], [-5.053, -8.702, 5.5], [-2.329, -4.086, 5.995], [-2.329, -8.874, 5.995], [-3.59, -2.725, 6.303], [-3.59, -7.512, 6.303], [-7.541, -3.389, 6.652], [-7.541, -8.177, 6.652], [-6.134, -1.076, 7.036], [-6.134, -5.863, 7.036], [-0.887, -0.204, 7.188], [-0.887, -4.992, 7.188], [-2.133, -1.604, 7.422], [-2.133, -6.391, 7.422], [-8.699, -1.649, 8.345], [-8.699, -6.436, 8.345], [-4.24, -3.116, 8.042], [-4.24, -7.904, 8.042], [-6.954, -2.284, 8.329], [-6.954, -7.071, 8.329], [-3.885, -4.686, 9.475], [-3.885, -9.474, 9.475], [-6.538, -0.68, 9.624], [-6.538, -5.468, 9.624], [-2.103, -4.131, 9.65], [-2.103, -8.919, 9.65], [-8.51, -3.682, 10.205], [-8.51, -8.469, 10.205], [-0.969, -2.509, 10.493], [-0.969, -7.296, 10.493], [-4.771, -3.546, 10.691], [-4.771, -8.334, 10.691], [-3.433, -1.175, 11.079], [-3.433, -5.963, 11.079], [-7.158, -0.143, 11.336], [-7.158, -4.93, 11.336], [-8.682, -1.226, 11.659], [-8.682, -6.014, 11.659], [-6.141, -1.766, 12.105], [-6.141, -6.554, 12.105], [-1.619, -3.07, 12.196], [-1.619, -7.858, 12.196], [-4.346, -2.269, 12.328], [-4.346, -7.056, 12.329], [-1.245, -4.805, 13.411], [-1.245, -9.593, 13.411], [-4.11, -0.574, 13.54], [-4.111, -5.361, 13.54], [-8.603, -3.837, 13.726], [-8.604, -8.624, 13.727], [-5.05, -3.209, 15.088], [-5.05, -7.998, 15.088], [-8.23, -2.492, 15.144], [-8.23, -7.28, 15.144], [-2.283, -3.894, 14.794], [-2.283, -8.682, 14.794], [-0.732, -1.317, 14.888], [-0.732, -6.105, 14.888], [-4.026, 0.102, 15.308], [-4.026, -4.685, 15.307], [-6.627, -0.347, 18.513], [-6.627, -5.135, 18.513], [-4.582, -1.484, 19.635], [-4.582, -6.271, 19.635], [-7.918, -2.605, 18.558], [-7.918, -7.392, 18.558], [-2.042, -2.398, 17.68], [-2.042, -7.185, 17.68], [-11.67, -5.711, 19.837], [-7.89, -4.205, 19.555], [-12.778, -3.155, 19.698], [-10.429, -8.505, 19.876], [-6.504, -6.772, 19.571], [-9.168, -11.261, 19.645], [-14.366, -9.376, 19.779], [-14.366, -4.588, 19.779], [-10.429, -3.718, 19.876], [-6.504, -1.984, 19.571], [-12.778, -7.942, 19.698], [-9.168, -6.474, 19.645], [-11.67, -10.499, 19.837], [-7.89, -8.993, 19.555], [-13.609, -6.3, 21.77], [-9.718, -4.98, 21.841], [-14.911, -3.561, 21.847], [-12.336, -9.035, 21.898], [-8.449, -7.696, 21.837], [-11.017, -2.22, 21.878], [-7.203, -10.42, 21.805], [-12.336, -4.247, 21.898], [-8.449, -2.908, 21.837], [-13.609, -11.088, 21.77], [-11.017, -7.008, 21.878], [-7.203, -5.633, 21.805], [-9.718, -9.767, 21.841], [-14.911, -8.348, 21.847], [-11.683, -5.631, 23.947], [-7.822, -4.263, 23.947], [-12.97, -2.895, 23.947], [-10.396, -8.367, 23.947], [-6.536, -6.999, 23.947], [-9.109, -11.103, 23.947], [-14.257, -9.735, 23.947], [-14.257, -4.947, 23.947], [-10.396, -3.579, 23.947], [-6.536, -2.211, 23.947], [-12.97, -7.683, 23.947], [-9.109, -6.315, 23.947], [-11.683, -10.419, 23.947], [-7.823, -9.051, 23.947], [-13.613, -6.315, 26.029], [-9.753, -4.947, 26.029], [-14.9, -3.579, 26.029], [-12.326, -9.051, 26.029], [-8.466, -7.683, 26.029], [-11.04, -2.211, 26.029], [-7.179, -10.419, 26.029], [-12.326, -4.263, 26.029], [-8.466, -2.895, 26.029], [-13.613, -11.103, 26.029], [-11.04, -6.999, 26.029], [-7.179, -5.631, 26.029], [-9.753, -9.735, 26.029], [-14.9, -8.367, 26.029]]}, "notes_on_the_results": {"warnings": ["This interface has reacted: the film has pulled 6 O and 2 Te out of place, breaking each one's shortest bond to the ceramic. So these works are not those of an intact interface.", "The ceramic's top, from which the height is taken, is at its highest O, and 3.32 Å above the bare face's. Of the atoms in its outer 1 Å, 6 of 6 O have risen by 2.46 to 3.32 Å, 2 of 4 Te have risen by 1.46 Å and 2 of 4 Te have sunk by 0.21 Å.", "Relaxed from where they part, the two sides would give 4.80 J/m². The work to part is less, since a side lies lower when it's relaxed as it was first made.", "The ceramic itself would cleave for less than the work of adhesion, at 1.06 J/m².", "In every placing that PET-MAD tried, some atom left its layer, so this interface is not abrupt.", "By PET-MAD's energies of known phases, these two would react, by 0.63 eV an atom. This is their contact before any new phase has grown."]}, "run_times": ["search of a film's placings with PET-MAD (128 atoms): 239 s on 16 vCPUs (AMD EPYC).", "r²SCAN+rVV10 relaxation of a slab in our DFT code (128 atoms): 696 s on 60 vCPUs (Intel Xeon).", "r²SCAN+rVV10 relaxation of a slab in our DFT code, 8 runs (56 to 72 atoms): 31 to 2,225 s each on 16 vCPUs (AMD EPYC, Intel Xeon).", "r²SCAN+rVV10 levels of a slab in our DFT code (128 atoms): 173 s on 60 vCPUs (Intel Xeon)."]}